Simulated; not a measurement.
{"formula": "W3O8", "space_group": "Pbam", "property": "vacancy", "of": {"defect": "W vacancy", "site": ["W", "4g", 0.212, 0.4149, 0], "charge": 0}, "method": {"name": "r²SCAN+U (U = 3 eV on W) supercell, relaxed in a fixed cell", "program": "dft", "known_error": ""}, "notes": ["It is in an antiferromagnetic supercell of 132 atoms that repeats every 10.4 Å.", "No start put an electron or a hole on a chosen atom, so a lower state in which one is trapped may have been missed.", "With a U, the energy of elemental W has a shift that is fitted to measured formation enthalpies.", "In the compound the chemical potential of W is at most its element's, and wherever it is lower, the vacancy costs less by as much.", "An element's sites are numbered in the order in which the structure lists them.", "The values leave out spin–orbit coupling.", "The remaining notes are on the crystal's structure and ground state.", "A real form can lie above another if it is made at high pressure or temperature. DFT can also misrank two forms, as r²SCAN puts rutile above anatase, and hcp Co above bcc.", "The magnetic orders were compared without spin–orbit coupling, which is strong on W, and can change which is lowest.", "r²SCAN+U can choose the wrong magnetic order, or give one to a crystal that really has none.", "A U can give moments to a compound with one d electron that really has none, as it does the metal SrVO₃, and VO₂, whose ions really pair."], "caution": "The crystal's structure or ground state is in some doubt; see the notes after the results.", "structure": {"cell": {"a": 10.375, "b": 14.235, "c": 3.787}, "sites": [["W", "4g", 0.0299, 0.112, 0], ["W", "4g", 0.1264, 0.6688, 0], ["W", "4g", 0.212, 0.4149, 0], ["O", "4g", 0.0659, 0.3453, 0], ["O", "4g", 0.1134, 0.9883, 0], ["O", "4g", 0.1377, 0.5292, 0], ["O", "4g", 0.1322, 0.8151, 0], ["O", "4g", 0.183, 0.1716, 0], ["O", "4h", 0.0236, 0.1134, 0.5], ["O", "4h", 0.1248, 0.6707, 0.5], ["O", "4h", 0.227, 0.4089, 0.5]], "relaxed_in": "r²SCAN+U (U = 3 eV on W)", "starting_structure": "a calculated one from the Materials Project"}, "values": {"formation_energy_with_its_atom_put_in_its_element_eV": 3.77, "the_same_with_no_atom_moved_eV": 11.49, "element_as": "W's fitted energy", "change_of_net_moment_muB": 0.6}, "ground_state": {"method": "r²SCAN+U", "program": "dft", "energy_above_hull_meV_per_atom": 25, "magnetic_order": "antiferromagnetic"}, "notes_on_the_results": {"notes": ["Of the sites that DFT relaxed, the cheapest is W3.", "Relaxing moves the nearest atoms: 6 O by 0.08 to 0.52 Å outwards. The distances that shorten by 0.4 Å or more, to under 3.6 Å, are 1 O–W from 3.34 to 2.90 Å, 2 O–O from 3.07 to 2.67 Å, 1 O–O from 3.28 to 2.82 Å and 1 O–O from 3.79 to 3.38 Å.", "The vacancy is set against the supercell relaxed without it, which lies 0.06 eV under the undistorted crystal. A learned potential (PET-OMat) finds the crystal itself ready to distort, as DFT does, so DFT started from the undistorted crystal. Other minima weren't looked for, and one may be lower. Also relaxed: W1, 0.04 eV higher (its largest move is O's 0.45 Å); W2, 0.97 eV higher (its largest move is O's 0.29 Å). Part of that comparison is only on the relaxation's coarser k-points.", "The remaining notes are on the crystal's structure and ground state.", "Another structure of this formula, one from the Materials Project in space group Cmmm, lies 11 meV per atom below the crystal.", "The crystal comes out as a metal with its U, which suits insulators: a U favours moments, and an order of charges or orbitals that would open a gap can be missed.", "A U works against bonds between atoms of Mo or W, and favours moments in their place: in our tests with r²SCAN, it removed the pairs of MoO₂'s measured structure, and took the real La₂Mo₂O₇ from 9 to 67 meV per atom above the hull. Here such atoms have moments and lie near enough to bond, so those moments, the structure and any gap may be false, and the crystal may seem more stable than it is."]}, "run_times": {"this_property": ["Choice of a supercell: 1 s on 16 vCPUs (Intel Xeon).", "The learned potential PET-OMat, relaxations of a supercell with a vacancy (131 atoms, 3 defect positions): 3.8 min on 16 vCPUs (Intel Xeon).", "r²SCAN+U relaxation in a fixed cell, 4 runs (12 k-points, spin-polarised): from 11 min (132 atoms, 12 steps) to 22 min (131 atoms, 14 steps) on 16 vCPUs (AMD EPYC), summing to 69 min.", "r²SCAN+U single point, 3 runs (spin-polarised): from 61 s (44 atoms, 36 k-points) to 4.0 min (131 atoms, 12 k-points) on 16 vCPUs (AMD EPYC), summing to 8.4 min.", "r²SCAN+U single point, 3 runs (96 k-points, spin-polarised): from 12 min (132 atoms) to 19 min (131 atoms) on 32 vCPUs (AMD EPYC), summing to 43 min.", "Together these used 45 vCPU-hours.", "Its runs, timed or not, include those on the perfect crystal, but not any shared ones behind its element's energy."]}}